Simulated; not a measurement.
{"formula": "Tm", "space_group": "P6_3/mmc", "property": "the elastic constants, and the bulk, shear and Young's moduli", "method": {"name": "small strains, starting from the crystal as relaxed in MS2", "program": "VASP 6.6.1", "run_in": "MS2", "as_run": ["VASP strained the relaxed crystal, in MS2."], "in_general": "The cell is strained slightly along each independent direction, its atoms are relaxed, and the elastic constants are read from the stresses, in the ground state's own method and magnetic order. The moduli are Hill's means for a dense polycrystal at 0 K. They say how a perfect crystal gives at first, and nothing of when it yields or breaks. Our DFT code, VASP or ABINIT gives the forces and stresses, and our own scripts fit the constants to them. Outside our DFT code they also relax the atoms, and they correct VASP's stress for its cutoff.", "caveats": ["Our PAW files hold the 4f electrons of Tm in the core, as those of a trivalent ion, so its 4f moments and levels are left out unless a method treats that shell by name."]}, "notes": ["VASP strained the relaxed crystal, in MS2."], "values": {"bulk_modulus_in_GPa": 48, "shear_modulus_in_GPa": 34, "Young's_modulus_in_GPa": 82}, "structure": {"cell": {"a": 3.507, "c": 5.436}, "sites": [["Tm", "2c", "1/3", "2/3", 0.25]], "relaxed_in": "MS2", "starting_structure": "a measured one from the Crystallography Open Database"}, "notes_on_the_results": {"notes": ["Elastic constants in GPa (atoms relaxed under strains of about 2%, x along a and y in the plane of a and b): C₁₁ = 93.4, C₁₂ = 26.5, C₁₃ = 24.1, C₃₃ = 96.9, C₄₄ = 32.4.", "A polycrystal, by Hill's mean: bulk modulus 48.1 GPa, shear modulus 33.6 GPa, Young's modulus 81.7 GPa, Poisson's ratio 0.22."]}, "run_times": {"this_calculation": ["The learned potential PET-OMat, finite-difference Hessian to precondition DFT's relaxation, 4 runs (2 atoms): 1 to 9 s each on 4 vCPUs (AMD EPYC), summing to 20 s.", "VASP, MS2 relaxation in a fixed cell for the elastic constants, 2 runs (2 atoms, 7,935 k-points, 1 step): 52 to 59 s each on 16 vCPUs (AMD EPYC).", "VASP, MS2 relaxation in a fixed cell for the elastic constants, 2 runs (2 atoms, 7,935 k-points, 3 steps): 7.0 to 7.1 min each on 32 vCPUs (AMD EPYC).", "Together these used 8.0 vCPU-hours."]}}